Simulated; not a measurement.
{"formula": "Ba2Au2SnAs", "space_group": "P-6m2", "property": "Mössbauer parameters", "of": {"nucleus": "119Sn"}, "method": {"name": "r²SCAN", "program": "dft", "known_error": "In our tests its isomer shifts missed 27 measured ones by 0.12 mm/s on average, and its splittings were typically a quarter off, and too large for tin(II)."}, "notes": ["The parameters are for atoms at rest. Velocities are for the γ ray of 23.87 keV. The splitting has the sign of eQVzz, for the excited level's tabulated quadrupole moment Q of −132 mb (Stone, IAEA, INDC(NDS)-0833, 2021).", "The hyperfine field rests on the calculated magnetic order, leaves out its orbital and dipolar parts, and isn't given as a value. At Sb in Pd₂MnSb it was 15% too large (Phys. Rev. C 13, OSTI 7362589).", "The isomer shift is against CaSnO₃ or SnO₂, from the density at the nucleus by a straight line that is fitted to the measured shifts of 27 sites. How well it ranks similar crystals hasn't been tested.", "Spin–orbit coupling is left out, which can move the gradients at and beside Au and Sn. In our tests it moved some heavy elements' by next to nothing, and Bi's in Bi₂Se₃ by over half.", "The gradients are those of the magnetic state, whose order, uneven filling of the orbitals or slight distortion can give a site a gradient or an asymmetry that the structure's symmetry forbids."], "caution": "The crystal's structure or ground state is in some doubt; see the notes after the results.", "values": {"sites": {"Sn": {"isomer_shift_mm_per_s": 1.89, "quadrupole_splitting_mm_per_s": 0.75, "Vzz_1e21_V_per_m2": -9.07, "asymmetry": 0, "Vzz_axis": "along c", "contact_hyperfine_field_T": null}}}, "structure": {"cell": {"a": 4.651, "c": 9.561}, "sites": [["Ba", "2g", 0, 0, 0.2355], ["Au", "1c", "1/3", "2/3", 0], ["Au", "1f", "2/3", "1/3", 0.5], ["Sn", "1d", "1/3", "2/3", 0.5], ["As", "1e", "2/3", "1/3", 0]], "relaxed_in": "r²SCAN", "starting_structure": "a calculated one from the Open Quantum Materials Database"}, "ground_state": {"method": "r²SCAN", "program": "dft", "energy_above_hull_meV_per_atom": 23, "magnetic_order": "ferromagnetic", "kind_of_order_is_decided_in_this_method": false}, "notes_on_the_results": {"notes": ["At Sn, a coarser mesh of k-points changes the quadrupole splitting by 0.15 mm/s.", "At Sn the calculation gives a contact hyperfine field of −0.3 T, counted as positive along the crystal's net spin moment.", "By Löwdin's projections, Sn's valence shell holds 1.47 s and 3.16 p electrons, of which the p orbital along the axis of Vzz holds 1.15 electrons, and the two across it 1.00 each on average. These counts move charge from anions to cations, so they compare only between sites with like neighbours, and to about 0.03 electron. In our tests an imbalance of under 0.2 electron followed the gradient poorly. In a few test crystals an s electron was worth about +3.6 mm/s of shift, and a p electron −0.4.", "The remaining notes are on the crystal's structure and ground state.", "The magnetic order is undecided, since no order with opposed spins was tried. DFT often gives a metal weak moments that the real one lacks, so this one's may not be real."]}, "run_times": {"this_property": ["r²SCAN single point with electric field gradients, 2 runs (6 atoms, spin-polarised): 30 s (1,372 k-points) and 59 s (2,700 k-points) on 16 vCPUs (AMD EPYC).", "r²SCAN single point (6 atoms, 726 k-points, spin-polarised): 1.7 min on 4 vCPUs (AMD EPYC).", "Together these used 31 vCPU-minutes."]}}